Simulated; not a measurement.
{"formula": "TiSn3O8", "space_group": "Immm", "property": "thermal expansion", "method": {"name": "the quasi-harmonic approximation to first order (Grüneisen's relation), by finite displacements in r²SCAN", "program": "The DFT code for the forces and stresses, with our own scripts for the phonons and their sums", "known_error": "In our test of r²SCAN on 31 insulators without moments, mostly simple and all bonded in three dimensions, the mean coefficient near 300 K was typically 9% from the measured one, and nine in ten were within 20%, while the seven whose axes were compared, all uniaxial, were typically 1 × 10⁻⁶/K off along an axis and 4 at worst, which a crystal that expands more may exceed."}, "notes": ["The phonons are frozen waves at 4 special wavevectors, in supercells of up to 24 atoms, with the crystal pulled and pushed by up to 0.8%.", "The modes and the stiffness are kept as at 0 K, so above 300 K a real crystal's coefficient usually rises further than these do.", "The full quasi-harmonic approximation, which lets the crystal soften as it swells and here, as a simplification, takes each frequency as a straight line in the strain, tends to overshoot in insulators.", "The listed modes are at the volume of 0 K, and their Grüneisen parameters are for pressure from all sides. A single mode's is less sure than a group's, above all at a low frequency.", "Left out are defects, melting and other changes of phase, and any anharmonicity beyond the modes' shift with strain.", "A mean coefficient is over the directions, and at one temperature unless a range is named. The bulk moduli are Reuss's bound. Those at 0 and 300 K are the static lattice's at those temperatures' volumes, so they have only the softening that comes from swelling. The modes are grouped by frequency, and their Grüneisen parameters are weighted by heat capacity. Those, the thermal pressures and any compliances are at the volume of 0 K with zero-point motion, and the mean coefficient is the thermal pressure over three times the modulus there.", "Wavevectors q are in the reciprocal axes of the conventional cell.", "The values leave out spin–orbit coupling.", "The remaining notes are on the crystal's structure and ground state.", "The gap in r²SCAN is typically 20 to 30% too narrow, by our tests."], "values": {"mean_linear_expansion_at_300_K_1e-6_per_K": 4.4, "expansion_by_axis_at_300_K_1e-6_per_K": {"a": 4.9, "b": 3.3, "c": 5.0}, "thermal_pressure_by_axis_at_300_K_MPa_per_K": {"a": 3.4, "b": 2.2, "c": 2.8}, "compliances_at_0_K_per_TPa": {"S11": 3.0, "S22": 2.7, "S33": 2.78, "S12": -1.04, "S13": -1.05, "S23": 0.3}, "mean_linear_expansion_by_temperature_1e-6_per_K": {"100 K": 1.1, "200 K": 3.1, "300 K": 4.4, "400 K": 5.1, "500 K": 5.6, "700 K": 6.0, "1000 K": 6.2, "1300 K": 6.3}, "mean_linear_expansion_from_300_to_1000_K_1e-6_per_K": 5.7, "fully_quasi_harmonic_expansion_at_300_K_1e-6_per_K": 4.5, "mean_gruneisen_parameter_at_300_K": 1.02, "mean_frequency_by_third_of_the_modes_cm-1": {"lowest": 176, "middle": 355, "highest": 613}, "gruneisen_parameter_by_third_of_the_modes": {"lowest": 0.7, "middle": 1.0, "highest": 1.6}, "part_of_mean_expansion_by_third_of_the_modes_1e-6_per_K": {"lowest": 1.2, "middle": 1.6, "highest": 1.6}, "thermal_pressure_at_300_K_MPa_per_K": 2.7, "zero_point_swelling_percent_of_volume": 0.63, "volume_at_300_K_Å3_per_atom": 11.78, "density_at_300_K_g_per_cm3": 6.25, "static_bulk_modulus_GPa": 210, "bulk_modulus_at_0_K_GPa": 204, "bulk_modulus_at_300_K_GPa": 202, "heat_capacity_at_constant_pressure_at_300_K_J_per_K_mol_atoms": 18.7, "specific_heat_at_300_K_J_per_g_K": 0.421, "calculated_wavevectors": [{"at": "q = (0, 1/2, 1/2)", "percent_of_zone": 25.0, "modes_as_cm-1_and_gruneisen_parameter": [[115, 0.9], [116, 1.5], [116, 0.5], [120, 0.2], [151, 1.8], [161, 0.8], [170, 1.39], [176, 0.3], [195, 1.72], [227, 1.43], [251, -0.28], [252, 0.19], [271, -0.04], [275, -0.32], [281, 0.34], [290, -0.08], [338, 1.79], [360, 0.98], [371, 0.62], [381, 1.47], [393, 1.67], [411, 1.71], [461, 2.04], [474, 1.13], [481, 2.13], [488, 1.4], [527, 1.39], [548, 1.65], [565, 1.15], [591, 1.83], [635, 1.45], [646, 2.01], [656, 1.57], [682, 1.79], [757, 1.65], [771, 1.69]]}, {"at": "q = (1/2, 1/2, 0)", "percent_of_zone": 25.0, "modes_as_cm-1_and_gruneisen_parameter": [[87, 2.3], [94, -0.2], [143, 0.9], [147, 1.2], [166, 0.8], [172, 0.99], [189, -0.64], [198, -0.97], [220, 0.96], [239, 0.53], [252, -0.21], [264, 0.25], [265, 1.19], [273, 0.76], [285, 0.75], [306, 0.04], [310, 0.96], [317, 1.64], [345, 1.15], [345, 0.61], [398, 2.12], [444, 1.83], [456, 2.04], [483, 1.28], [503, 1.3], [521, 1.27], [543, 2.22], [550, 1.52], [560, 2.41], [567, 1.24], [599, 1.49], [633, 1.48], [693, 1.68], [720, 1.55], [729, 1.56], [756, 1.74]]}, {"at": "q = (1/2, 0, 1/2)", "percent_of_zone": 25.0, "modes_as_cm-1_and_gruneisen_parameter": [[94, -0.6], [105, 0.1], [138, 1.0], [141, 1.9], [157, 1.0], [195, 0.84], [201, -0.7], [201, -0.96], [229, 0.96], [237, 1.24], [246, 1.02], [248, 0.35], [250, 1.83], [269, 1.62], [274, 0.98], [281, 0.2], [292, 0.22], [331, 1.09], [341, 1.5], [353, 0.52], [382, 2.05], [457, 1.63], [462, 1.98], [475, 1.51], [486, 1.84], [524, 1.31], [529, 1.12], [538, 1.18], [550, 1.29], [617, 1.87], [623, 2.26], [625, 1.62], [672, 1.55], [690, 1.59], [741, 1.59], [750, 1.63]]}, {"at": "q = (0, 0, 1)", "percent_of_zone": 25.0, "modes_as_cm-1_and_gruneisen_parameter": [[84, -1.0], [84, -0.4], [117, 0.7], [123, 2.3], [124, 0.3], [137, -0.5], [179, 1.85], [212, 2.98], [233, 0.83], [242, 1.56], [259, -0.35], [270, -0.26], [271, -0.18], [297, -0.06], [298, -0.06], [301, 0.06], [305, 0.92], [351, 1.38], [361, 2.0], [367, 3.03], [409, 1.95], [423, 1.73], [467, 1.34], [476, 1.38], [480, 1.2], [518, 1.33], [548, 2.63], [563, 1.13], [566, 1.97], [584, 1.13], [591, 1.32], [625, 2.2], [665, 1.66], [687, 1.64], [741, 1.57], [759, 1.59]]}]}, "structure": {"cell": {"a": 6.291, "b": 6.669, "c": 6.681}, "sites": [["Ti", "2a", 0, 0, 0], ["Sn", "2b", 0, 0.5, 0.5], ["Sn", "4f", 0.2492, 0.5, 0], ["O", "4g", 0, 0.2997, 0], ["O", "4h", 0, 0.1964, 0.5], ["O", "8m", 0.2392, 0, 0.1906]], "relaxed_in": "r²SCAN", "starting_structure": "an ordered model of a disordered alloy, made by putting other elements into a structure from the Materials Project or the Crystallography Open Database and relaxing it with the learned potential PET-OMat"}, "ground_state": {"method": "r²SCAN", "program": "dft", "energy_above_hull_meV_per_atom": 28, "magnetic_order": "none"}, "notes_on_the_results": {"notes": ["As a check, a set that samples the zone more coarsely (one special wavevector, in a supercell of 24 atoms) gives a mean coefficient of 4.3 × 10⁻⁶/K and a mean Grüneisen parameter of 1.00. Along an axis the two sets' coefficients differ by up to 0.6 × 10⁻⁶/K. Both sets were chosen by the learned potentials PET-OMAD and PET-MAD, which give 4.9 and 4.8 × 10⁻⁶/K for the mean coefficient, on structures that the potentials relaxed and DFT didn't.", "In the coarser set of wavevectors, the Grüneisen parameters of the groups of modes differ by up to 0.17, and their mean frequencies by up to 3%.", "Modes with a negative Grüneisen parameter cancel 6% of what the rest adds to the mean coefficient. In the coarser set that share is 6%.", "In DFT the crystal has no imaginary mode at the wavevectors that were calculated for these numbers, near the volume that zero-point motion gives it. It is stable throughout the zone in the learned potentials PET-OMAD, PET-MAD and PET-OMat, on structures that the potentials relaxed and DFT didn't.", "A separate calculation of its harmonic spectrum, by frozen waves, found no imaginary mode at its own wavevectors."]}, "run_times": {"this_property": ["The learned potential PET-OMAD, relaxation, and quasi-harmonic phonons in supercells (12-atom unit cell): 96 s on 4 vCPUs (AMD EPYC).", "The learned potential PET-MAD, relaxation, and quasi-harmonic phonons in supercells (12-atom unit cell): 2.1 min on 4 vCPUs (AMD EPYC).", "The learned potential PET-OMat, relaxation, and quasi-harmonic phonons in supercells (12-atom unit cell): 2.4 min on 4 vCPUs (AMD EPYC).", "r²SCAN single point, 26 runs (12 atoms, 192 k-points): 8 to 14 s each on 4 vCPUs (AMD EPYC), summing to 4.7 min.", "r²SCAN single point, 246 runs (24 atoms, 90 k-points): 11 to 29 s each on 16 vCPUs (AMD EPYC), summing to 71 min.", "Together these used 20 vCPU-hours."]}}